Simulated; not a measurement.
{"formula": "LaY2SnN", "space_group": "P4/mmm", "property": "plasma frequency and Fermi velocity", "method": {"name": "r²SCAN", "program": "The DFT code and BoltzTraP2 26.3.1", "known_error": "In our tests on 28 metals, its plasma frequencies missed the measured ones by 13% in the median and were mostly too high, most of all in the magnets Fe and FeSn, at 1.7 and 2.6 times the measured."}, "notes": ["BoltzTraP2 interpolated the bands from 180 irreducible k-points. The sums over the Fermi surface are at 300 K, without spin–orbit coupling. The plasma frequency is Drude's, unscreened. All electrons are taken to have one mean free path λ, which isn't calculated. Correlations that make electrons heavier are left out."], "values": {"plasma_frequency_eV": 4.11, "rms_fermi_velocity_1e5_m_per_s": 4.84, "resistivity_times_mean_free_path_1e-16_ohm_m2": 14.4, "lowest_plasma_frequency_eV": 4.0, "highest_plasma_frequency_eV": 4.16, "resistivity_times_mean_free_path_along_best_axis_1e-16_ohm_m2": 13.8, "resistivity_times_mean_free_path_along_worst_axis_1e-16_ohm_m2": 15.7}, "structure": {"cell": {"a": 4.838, "c": 5.067}, "sites": [["La", "1a", 0, 0, 0], ["Y", "2e", 0, 0.5, 0.5], ["Sn", "1c", 0.5, 0.5, 0], ["N", "1b", 0, 0, 0.5]], "relaxed_in": "r²SCAN", "starting_structure": "a calculated one from the Alexandria database"}, "ground_state": {"method": "r²SCAN", "program": "dft", "energy_above_hull_meV_per_atom": 107, "magnetic_order": "none"}, "notes_on_the_results": {"notes": ["The plasma frequency is 4.16 eV in the ab plane and 4.00 along c, with a root mean square of 4.11. On their own k-mesh, these sums have 0.65 states per eV and atom at the Fermi level.", "The resistivity times λ is 13.8 × 10⁻¹⁶ Ω m² in the ab plane and 15.7 along c, with a harmonic mean of 14.4."]}, "run_times": {"this_property": ["r²SCAN single point with band energies, 3 runs (5 atoms, 360 k-points): from 10 s (bands at 70 k-points) to 18 s (bands at 320 k-points) on 4 vCPUs (AMD EPYC), summing to 41 s.", "BoltzTraP2, band interpolation and Boltzmann transport, 2 runs (5 atoms, 5 bands): 4 s (70 irreducible k-points) and 4 s (180 irreducible k-points) on 4 vCPUs (AMD EPYC).", "Together these used 3.3 vCPU-minutes."]}}